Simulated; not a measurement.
{"formula": "Zr3N4", "space_group": "I-43d", "property": "relaxed structure and ground state", "method": {"name": "PBE", "program": "VASP 6.6.1", "in_general": "The crystal is relaxed with density functional theory in VASP, a plane-wave PAW code, using PBE, a GGA functional, with spin. DFT starts from a learned potential's guess (PET-MAD or PET-OMat) where that lies near the starting structure, and from the starting structure too where the guess goes far. A few collinear magnetic orders are tried wherever a moment survives, and the relaxation keeps the starting symmetry unless such an order lowers it. All this is at 0 K, for perfectly ordered crystals, without zero-point energy, spin–orbit coupling, a Hubbard U or long-range dispersion forces. VASP gives the energies, forces and stresses, and our own optimiser moves the atoms and the cell, with the stress corrected for the finite cutoff."}, "values": {"volume_Å3_per_atom": 11.15, "density_g_per_cm3": 7.02, "formation_energy_eV_per_atom": -1.491, "band_gap_eV": 0.69, "least_direct_gap_eV": 0.69, "magnetic_order": "none"}, "structure": {"cell": {"a": 6.783}, "sites": [["Zr", "12a", 0.375, 0, 0.25], ["N", "16c", 0.0669, 0.0669, 0.0669]], "relaxed_in": "PBE", "starting_structure": "a measured one from the Crystallography Open Database", "before_relaxation": {"space_group": "I-43d", "cell": {"a": 6.74}, "sites": [["Zr", "12a", 0.375, 0, 0.25], ["N", "16c", 0.063, 0.063, 0.063]]}}, "measured": ["Measured at an unlisted temperature: a = 6.740 Å (Zerr et al., Nature Materials, 2003; COD 1533301). That crystal was made under high pressure. The relaxed volume is 1.9% larger. In the measured cell, the relaxed fractional coordinates put every atom within 0.05 Å of its measured place."], "notes_on_the_results": {"notes": ["Relaxed Zr₃N₄: space group I-43d, 14 atoms in the primitive cell, 11.15 Å³ per atom, 7.02 g/cm³", "Neighbours: Zr has 8 N (4 at 2.23 and 4 at 2.47 Å) and 12 Zr (8 at 3.17 and 4 at 3.79 Å). N has 6 Zr (3 at 2.23 and 3 at 2.47 Å).", "Formation energy: −1.491 eV per atom, from hcp Zr (space group P6_3/mmc) and N₂ molecules.", "Magnetism: no moments survive from a start with parallel spins.", "Band gap (PBE): 0.69 eV, direct, at Γ."]}, "run_times": {"this_calculation": ["VASP, PBE single point, 3 runs (14 atoms): from 34 s (5×5×5 k-mesh) to 53 s (6×6×6 k-mesh) on 16 vCPUs (AMD EPYC), summing to 2.1 min.", "The learned potential PET-OMat, finite-difference Hessian to precondition DFT's relaxation (14 atoms): 6 s on 4 vCPUs (Intel Xeon).", "VASP, PBE relaxation (14 atoms, 4×4×4 k-mesh, 2 steps): 31 s on 16 vCPUs (AMD EPYC).", "VASP, PBE single point with band energies (14 atoms, 5×5×5 k-mesh, bands at 49 k-points): 76 s on 16 vCPUs (AMD EPYC).", "Together these used 62 vCPU-minutes."]}}